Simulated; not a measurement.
{"material": "amorphous Si₈₁Ta₁₄Ti₅ oxide", "family": "silicate, aluminate and oxynitride glasses", "design": {"Al": 0, "Mg": 0, "Sr": 0, "La": 0, "Y": 0, "Sc": 0, "Ta": 14, "Ti": 5, "nitrogen": 0}, "nominal_atomic_percent": {"Si": 26.38, "Ta": 4.56, "Ti": 1.63, "O": 67.43}, "method": "A learned potential (a NEP fitted to r²SCAN) cooled 16 melts of about 399 atoms from 3976 K at 7 K/ps in LAMMPS. Anions were kept from pairing in the melts, and any percentage of N in the name is of the anions. The densities and neighbours are the potential's, at 300 K, over the 16 that stayed amorphous. The mean coordination counts the anions around a cation, which lie within 2.1 Å of Si, 2.6 Å of Ta and 2.55 Å of Ti. The neighbours are counted in the same way. The rest are means over small cells, which the potential quenched faster. r²SCAN in the DFT code relaxed the atoms without spin, in a cell whose volume the potential had set, and HSE06 was run on the result. A gap lies between a cell's highest filled and lowest empty levels at Γ, so tail and defect states count. The formation energy is from the elements' crystals and O₂ and N₂ molecules, with no correction. The quench is many orders of magnitude faster than any real melt's, and the glass has no hydrogen or pores, so a deposited film may be denser or lighter. This composition may crystallise or unmix when it is really melted.", "check_against_measurements": {"summary": "This method's density was compared with 56 measurements on bulk silicate, aluminate and oxynitride glasses, of which 23 were new after the potential's last refit. It was 4% low on average and 11% low at worst, in the only glass with Ta, and a change between two glasses was off by 3.7% (root mean square). Only one glass had Ti, and every one with nitrogen also had Mg, Sr, Sc, Y or La. The number density is the same quantity over the known mean mass, so it has the same errors. No deposited film was compared, and nor was any gap, formation energy or coordination number.", "properties": {"density": {"bar": "met", "least_change_taken_as_resolved": "8%"}, "number density": {"bar": "met", "least_change_taken_as_resolved": "8%"}}}, "density_g_per_cm3": {"mean": 2.905, "standard_error": 0.015}, "atoms_per_nm3": {"mean": 64.301, "standard_error": 0.338}, "mean_coordination": {"mean": 4.163, "standard_error": 0.005}, "formation_energy_ev_per_atom": {"mean": -2.912, "standard_error": 0.005}, "r2scan_gap_ev": {"mean": 4.073, "standard_error": 0.172}, "hse06_gap_ev": {"mean": 5.317, "standard_error": 0.19}, "each_glass_density_g_per_cm3": [2.879, 2.928, 2.911, 2.869, 2.981, 3.033, 2.868, 2.91, 2.928, 2.859, 2.929, 2.92, 2.801, 2.88, 2.959, 2.82], "neighbours": {"Si": {"O": {"number": 4.0, "distance_angstrom": 1.624}}, "Ta": {"O": {"number": 5.017, "distance_angstrom": 1.939}}, "Ti": {"O": {"number": 4.419, "distance_angstrom": 1.876}}}, "small_cells": {"asked": 6, "relaxed": 6, "with_hse06": 6, "whose_relaxation_ended_early": 0, "with_crystalline_order": 0}, "run_times": ["a learned potential's quench at 7 K/ps in LAMMPS, 4 melts to a run, 4 runs (399 atoms): 3,416 to 6,065 s each on 4 vCPUs (AMD EPYC).", "a learned potential's quench of 6 small cells in LAMMPS (80 atoms): 312 s on 4 vCPUs (AMD EPYC).", "r²SCAN relaxation, 6 runs (79 to 80 atoms): 34 to 112 s each on 16 vCPUs (AMD EPYC, Intel Xeon).", "r²SCAN single point, 6 runs (79 to 80 atoms): 6 to 11 s each on 16 vCPUs (AMD EPYC, Intel Xeon).", "HSE06 single point, 6 runs (79 to 80 atoms): 16 to 21 s each on 16 vCPUs (AMD EPYC, Intel Xeon)."]}